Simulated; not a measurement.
{"formula": "Ag4Al3", "space_group": "Cm", "property": "electric field gradients and quadrupole couplings", "method": {"name": "r²SCAN", "program": "dft", "known_error": "In our tests on 74 crystals, 83 quadrupole couplings of various elements lay typically 10% from the measured ones, and within 25% four times in five, though small ones can be far off."}, "notes": ["The gradients are for atoms at rest. Vzz is the tensor's principal value of largest size. A coupling is the size of eQVzz/h, for the isotope's tabulated quadrupole moment Q (Stone, IAEA, INDC(NDS)-0833, 2021). A site's number counts its element's sites in the structure's order."], "caution": "Some of these results are doubtful; see the notes after them.", "structure": {"cell": {"a": 12.12, "b": 2.96, "c": 6.906, "beta": 111.66}, "sites": [["Ag", "2a", 0, 0, 0], ["Ag", "2a", 0.1346, 0, 0.4365], ["Ag", "2a", 0.2803, 0, 0.8565], ["Ag", "2a", 0.7228, 0, 0.16], ["Al", "2a", 0.4267, 0, 0.2894], ["Al", "2a", 0.5686, 0, 0.7231], ["Al", "2a", 0.8534, 0, 0.5785]], "relaxed_in": "r²SCAN", "starting_structure": "a calculated one from the Alexandria database"}, "values": {"sites": {"Ag1": {"Vzz_1e21_V_per_m2": -2.29, "asymmetry": 0.72}, "Ag2": {"Vzz_1e21_V_per_m2": -3.59, "asymmetry": 0.54}, "Ag3": {"Vzz_1e21_V_per_m2": -2.73, "asymmetry": 0.38}, "Ag4": {"Vzz_1e21_V_per_m2": 0.77, "asymmetry": 0.93}, "Al1": {"Vzz_1e21_V_per_m2": -0.88, "asymmetry": 0.42, "Vzz_axis": "at 35° to its shortest bond (to Ag)", "isotope": "27Al", "quadrupole_coupling_size_MHz": 3.11, "highest_NQR_line_MHz": 0.903}, "Al2": {"Vzz_1e21_V_per_m2": -0.56, "asymmetry": 0.76, "Vzz_axis": "along its bonds to Ag and Al", "isotope": "27Al", "quadrupole_coupling_size_MHz": 2.0, "highest_NQR_line_MHz": 0.551}, "Al3": {"Vzz_1e21_V_per_m2": 0.76, "asymmetry": 0.87, "Vzz_axis": "along b (towards a neighbouring Al)", "isotope": "27Al", "quadrupole_coupling_size_MHz": 2.7, "highest_NQR_line_MHz": 0.729}}}, "ground_state": {"method": "r²SCAN", "program": "dft", "energy_above_hull_meV_per_atom": 29, "magnetic_order": "none"}, "notes_on_the_results": {"notes": ["By Löwdin's projections, Al1's p orbital along the axis of Vzz holds 0.95 electrons, and the two across it 0.80 each on average; Al2's p orbital along the axis of Vzz holds 0.87 electrons, and the two across it 0.82 each on average; Al3's p orbital along the axis of Vzz holds 0.72 electrons, and the two across it 0.84 each on average. These counts move charge from anions to cations, so they compare only between sites with like neighbours, and to about 0.03 electron. In our tests an imbalance of under 0.2 electron followed the gradient poorly.", "At Ag1, Ag2, Ag3 and Ag4, a coarser mesh of k-points may change the gradient by up to a quarter, or by 0.04 × 10²¹ V/m² where it is small.", "Where the asymmetry is near 1, Vzz's sign and axis say little.", "The remaining notes are on the crystal's structure and ground state.", "The crystal's relaxation began in space group P1 with 7 atoms in the primitive cell, and ended within 0.03 Å of the higher symmetry of space group Cm.", "Another structure of this formula, one from Alexandria in space group Immm, lies 16 meV per atom below the crystal."]}, "run_times": {"this_property": ["r²SCAN single point with electric field gradients, 2 runs (7 atoms): 36 s (3,640 k-points) and 40 s (1,760 k-points) on 16 vCPUs.", "r²SCAN single point (7 atoms, 864 k-points): 33 s on 16 vCPUs (Intel Xeon).", "Together these used 29 vCPU-minutes."]}}